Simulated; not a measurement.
{"material": "VCoSi on AlP(001)", "family": "metallic compounds on III–V and II–VI semiconductors", "design": {"semiconductor": "AlP", "face": "(001)", "contact": "VCoSi"}, "name": "VCoSi on AlP(001)", "semiconductor": "AlP", "semiconductor_face": "(001)", "contact": "VCoSi", "contact_structure": "relaxed from COD 8102916", "contact_space_group": "Pnma", "spin": "none, so any magnetic order is left out", "terminating_element": null, "segregated_element": null, "method": "Periodic cells of alternating semiconductor and contact, each with two interfaces and its own orientation of the contact, which takes the strain. The learned potential PET-MAD chose each cell's endings and arrangement. Our DFT code then relaxed all but the semiconductor's middle in r²SCAN (PAW, 480 eV). A barrier joins r²SCAN's Fermi level to the bulk's HSE06 band edges through the electrostatic potential in that middle, with spin–orbit coupling in the valence edge. It and the interface energy are means of the cell's two interfaces. The interface energy is against the bulk semiconductor and the strained contact, whose strain energy is the learned potential's, at the chemical potentials given, which are in the middle of any range that is left free, and against the pure element for any added atoms. That with no reservoir has each cell at the potentials that favour it least, of those that the two crystals allow. A relaxation has settled once its forces are under 0.12 eV/Å and the next step promises under 0.03 eV, or once they are under 0.35 eV/Å and two steps have gained under 0.03 eV.", "check_against_measurements": {"summary": "This method failed its comparison with measurements on such contacts. Against 47 published barriers of cleanly laid contacts on III–V crystals, nearly all pure metals and two on an antimony-covered face, it was 0.30 eV off (root mean square), and 0.19 eV too low on average. The difference between two contacts on one crystal was 0.22 eV off, which is worse than the 0.17 eV of predicting none, though the difference between two semiconductors under one metal did beat that. These compounds, the ordered alloys and interface energies are unchecked. So these values are this method's, and aren't known to be a real contact's.", "properties": {}}, "notes": ["every interface is clean and at 0 K; the search lets the outer 3 to 4 Å of each crystal mix, which for a reactive metal can take up most or all of the contact, as that may be only 11 Å thick", "the search is short and can miss the lowest arrangement, and the barriers have no image lowering or band bending", "the k-mesh is shifted to leave out the zone's centre, so states at a band's very edge aren't sampled; a negative barrier means that the Fermi level lies in the band, and its size is rough", "VASP supplied the band edges' small steps from the k-mesh to the true extrema, and the spin–orbit shift"], "caution": "Some of these results are doubtful; see the notes after them.", "electron_barrier_eV": 0.87, "hole_barrier_eV": 1.38, "hse06_band_gap_eV": 2.26, "interface_energy_J_per_m2": 1.63, "interface_energy_with_no_reservoir_J_per_m2": 2.57, "values_are": "means over the cells", "cells_without_a_result": 0, "barrier_standard_error_eV": 0.1, "barrier_standard_error_is": "from the 0.14 eV by which such a contact's cells usually scatter", "chemical_potentials_against_the_elements_eV": {"Al": -0.75, "P": -0.75, "V": -0.55, "Co": -0.55, "Si": -0.55}, "cells": [{"contact_face": "(100)", "contact_strains_percent": [2.3, -1.6], "area_angstrom2": 119.8, "formula": "Al64Co61P74Si50V60", "electron_barrier_eV": 0.85, "hole_barrier_eV": 1.4, "interface_energy_J_per_m2": 1.62, "rough_electron_barriers_at_the_semiconductors_upper_and_lower_faces_from_the_field_in_its_middle_eV": [0.78, 0.93], "depth_of_the_deepest_atom_whose_bonding_differs_from_the_bulks_angstrom": 4.1, "k_mesh": [4, 2, 1], "largest_force_eV_per_angstrom": 0.059, "relaxation_settled": true, "thickest_mixed_layer_angstrom": 0.9, "contact_atoms": 171, "contact_atoms_over_3.6_angstrom_from_the_semiconductors": 106, "structure_from_the_learned_potential": {"lattice_angstrom": [[7.738, 0.0, 0.0], [0.0, 15.477, 0.0], [1.182, -0.18, 39.825]], "species": ["Co", "Co", "Co", "Co", "Co", "Si", "Si", "Si", "Si", "Si", "Si", "Si", "Si", "Si", "Si", "Co", "Co", "Co", "Co", "Co", "V", "V", "V", "V", "V", "V", "V", "V", "V", "V", "Co", "Co", "Co", "Co", "Co", "P", "P", "P", "P", "P", "P", "P", "P", "P", "Co", "Al", "Al", "Al", "Al", "Al", "Al", "Al", "Al", "P", "P", "P", "P", "P", "P", "P", "P", "Al", "Al", "Al", "Al", "Al", "Al", "Al", "Al", "P", "P", "P", "P", "P", "P", "P", "P", "Al", "Al", "Al", "Al", "Al", "Al", "Al", "Al", "P", "P", "P", "P", "P", "P", "P", "P", "Al", "Al", "Al", "Al", "Al", "Al", "Al", "Al", "P", "P", "P", "P", "P", "P", "P", "P", "Al", "Al", "Al", "Al", "Al", "Al", "Al", "Al", "P", "P", "P", "P", "P", "P", "P", "P", "Al", "Al", "Al", "Al", "Al", "Al", "Al", "Al", "P", "P", "P", "P", "P", "P", "P", "P", "Al", "Al", "Al", "Al", "Al", "Al", "Al", "Al", "P", "P", "P", "P", "P", "P", "P", "P", "Al", "Al", "Al", "Al", "Al", "Al", "Al", "Al", "Co", "P", "P", "P", "P", "P", "P", "P", "P", "P", "Co", "Co", "Co", "Co", "V", "V", "V", "V", "V", "V", "V", "V", "V", "V", "Co", "Co", "Co", "Co", "Co", "Si", "Si", "Si", "Si", "Si", "Si", "Si", "Si", "Si", "Si", "Co", "Co", "Co", "Co", "Co", "V", "V", "V", "V", "V", "V", "V", "V", "V", "V", "Co", "Co", "Co", "Co", "Co", "Si", "Si", "Si", "Si", "Si", "Si", "Si", "Si", "Si", "Si", "Co", "Co", "Co", "Co", "Co", "V", "V", "V", "V", "V", "V", "V", "V", "V", "V", "Co", "Co", "Co", "Co", "Co", "Si", "Si", "Si", "Si", "Si", "Si", "Si", "Si", "Si", "Si", "Co", "Co", "Co", "Co", "Co", "V", "V", "V", "V", "V", "V", "V", "V", "V", "V", "Co", "Co", "Co", "Co", "Co", "Si", "Si", "Si", "Si", "Si", "Si", "Si", "Si", "Si", "Si", "Co", "Co", "Co", "Co", "Co", "V", "V", "V", "V", "V", "V", "V", "V", "V", "V"], "cartesian_positions_angstrom": [[5.922, 15.398, -13.934], [4.355, 3.024, -13.941], [2.872, 6.13, -13.913], [7.503, 12.333, -13.904], [1.287, 9.22, -13.861], [7.113, 10.225, -13.43], [2.426, 4.002, -13.428], [0.946, 7.101, -13.383], [3.986, 0.886, -13.424], [5.553, 13.243, -13.345], [6.272, 3.999, -13.235], [1.735, 13.216, -13.232], [0.093, 0.94, -13.196], [4.804, 7.103, -13.166], [3.193, 10.171, -13.078], [2.027, 15.392, -12.747], [0.474, 3.055, -12.697], [6.72, 6.111, -12.653], [5.225, 9.236, -12.619], [3.665, 12.276, -12.569], [7.477, 14.206, -12.132], [4.275, 4.892, -11.981], [5.759, 1.882, -12.003], [2.862, 8.042, -11.937], [1.146, 11.101, -11.828], [7.286, 8.434, -11.787], [2.862, 2.266, -11.696], [1.368, 5.419, -11.67], [4.409, 14.665, -11.661], [6.179, 11.478, -11.54], [2.13, 13.526, -11.004], [6.621, 4.251, -11.005], [5.142, 7.349, -10.938], [3.863, 10.268, -10.854], [0.396, 1.239, -10.817], [2.364, 0.158, -10.635], [0.827, 3.355, -10.589], [6.276, 15.499, -10.625], [7.218, 6.353, -10.446], [3.94, 12.396, -10.395], [3.26, 6.29, -10.353], [4.651, 3.151, -10.326], [0.095, 12.849, -10.291], [7.692, 9.908, -10.106], [2.736, 4.098, -9.762], [2.209, 9.838, -9.146], [5.445, 9.726, -9.122], [6.36, 1.949, -9.015], [5.812, 13.386, -8.966], [5.383, 5.596, -9.038], [1.822, 1.863, -8.868], [1.408, 5.986, -8.838], [1.93, 13.45, -8.701], [5.856, 15.446, -7.599], [5.626, 7.697, -7.695], [1.812, 7.912, -7.594], [2.03, 3.917, -7.547], [5.92, 3.824, -7.509], [5.767, 11.529, -7.491], [1.992, 15.46, -7.429], [1.952, 11.53, -7.433], [3.883, 11.602, -6.114], [3.962, -0.003, -6.134], [3.96, 3.859, -6.142], [3.783, 7.746, -6.21], [-0.032, 11.584, -6.152], [0.0, -0.015, -6.134], [0.068, 3.89, -6.144], [-0.144, 7.774, -6.234], [3.869, 13.542, -4.788], [3.869, 1.935, -4.788], [3.869, 5.804, -4.788], [3.869, 9.673, -4.788], [0.0, 13.542, -4.788], [0.0, 1.935, -4.788], [0.0, 5.804, -4.788], [0.0, 9.673, -4.788], [5.804, 9.673, -3.42], [5.804, 13.542, -3.42], [5.804, 1.935, -3.42], [5.804, 5.804, -3.42], [1.935, 9.673, -3.42], [1.935, 13.542, -3.42], [1.935, 1.935, -3.42], [1.935, 5.804, -3.42], [5.804, 11.608, -2.052], [5.804, 0.0, -2.052], [5.804, 3.869, -2.052], [5.804, 7.738, -2.052], [1.935, 11.608, -2.052], [1.935, 0.0, -2.052], [1.935, 3.869, -2.052], [1.935, 7.738, -2.052], [0.0, 7.738, -0.684], [0.0, 11.608, -0.684], [0.0, 0.0, -0.684], [0.0, 3.869, -0.684], [3.869, 7.738, -0.684], [3.869, 11.608, -0.684], [3.869, 0.0, -0.684], [3.869, 3.869, -0.684], [0.0, 9.673, 0.684], [0.0, 13.542, 0.684], [0.0, 1.935, 0.684], [0.0, 5.804, 0.684], [3.869, 9.673, 0.684], [3.869, 13.542, 0.684], [3.869, 1.935, 0.684], [3.869, 5.804, 0.684], [1.935, 5.804, 2.052], [1.935, 9.673, 2.052], [1.935, 13.542, 2.052], [1.935, 1.935, 2.052], [5.804, 5.804, 2.052], [5.804, 9.673, 2.052], [5.804, 13.542, 2.052], [5.804, 1.935, 2.052], [1.935, 7.738, 3.42], [1.935, 11.608, 3.42], [1.935, 0.0, 3.42], [1.935, 3.869, 3.42], [5.804, 7.738, 3.42], [5.804, 11.608, 3.42], [5.804, 0.0, 3.42], [5.804, 3.869, 3.42], [3.869, 3.869, 4.788], [3.869, 7.738, 4.788], [3.869, 11.608, 4.788], [3.869, 0.0, 4.788], [7.738, 3.869, 4.788], [7.738, 7.738, 4.788], [7.738, 11.608, 4.788], [7.738, 0.0, 4.788], [3.883, 5.791, 6.145], [3.921, 9.676, 6.13], [3.844, 13.545, 6.22], [3.868, 1.944, 6.16], [7.785, 5.804, 6.119], [7.737, 9.672, 6.123], [7.65, 13.555, 6.229], [7.758, 1.917, 6.212], [1.962, 9.687, 7.407], [5.855, 5.707, 7.436], [1.955, 5.87, 7.503], [5.835, 9.616, 7.52], [1.874, 13.695, 7.555], [5.778, 1.878, 7.549], [1.983, 1.969, 7.592], [5.724, 13.502, 7.7], [1.72, 11.638, 8.703], [5.886, 7.608, 8.763], [2.048, 7.835, 8.848], [1.912, 3.977, 8.915], [5.932, 3.843, 8.89], [5.653, 15.494, 9.041], [5.655, 11.394, 9.091], [2.07, 0.086, 9.092], [7.718, 0.557, 10.057], [3.945, 4.163, 10.104], [0.064, 7.736, 10.127], [4.045, 8.002, 10.196], [7.708, 11.342, 10.318], [3.263, 11.629, 10.376], [0.068, 3.843, 10.533], [3.907, 0.016, 10.911], [4.803, 10.193, 11.226], [6.777, 9.262, 11.658], [0.515, 6.03, 11.682], [4.358, 6.094, 11.792], [2.209, 2.926, 11.89], [2.818, 9.332, 11.903], [5.068, 12.368, 11.943], [5.865, 2.906, 11.988], [1.335, 12.461, 11.98], [7.526, 15.25, 12.167], [2.49, 7.166, 12.369], [0.898, 10.302, 12.386], [4.067, 3.996, 12.407], [5.604, 0.829, 12.52], [0.258, 2.074, 12.865], [6.383, 5.174, 13.005], [4.861, 8.307, 13.021], [1.841, 14.518, 13.111], [3.247, 11.431, 13.105], [0.047, 7.832, 13.32], [3.26, 1.461, 13.355], [4.649, 14.134, 13.374], [1.654, 4.761, 13.376], [6.246, 10.925, 13.41], [4.012, 5.927, 14.007], [2.462, 9.053, 14.053], [0.927, 12.136, 14.11], [5.584, 2.838, 14.123], [7.131, 15.258, 14.237], [6.721, 13.108, 14.527], [2.075, 6.919, 14.575], [0.524, 9.998, 14.618], [3.621, 3.778, 14.62], [5.186, 0.717, 14.714], [7.527, 3.812, 14.742], [5.952, 6.897, 14.755], [1.341, 0.746, 14.809], [4.396, 10.003, 14.809], [2.872, 13.104, 14.849], [0.15, 5.944, 15.287], [6.334, 9.03, 15.297], [1.697, 2.85, 15.318], [3.258, 15.222, 15.35], [4.812, 12.135, 15.352], [5.489, 4.74, 15.999], [7.059, 1.681, 16.053], [3.93, 7.818, 15.993], [2.39, 10.923, 16.033], [0.833, 14.018, 16.02], [2.568, 5.23, 16.321], [4.097, 2.129, 16.377], [1.021, 8.3, 16.333], [7.201, 11.435, 16.333], [5.678, 14.444, 16.367], [6.333, 7.1, 16.993], [0.135, 4.012, 16.994], [4.789, 10.179, 17.025], [3.248, 13.283, 17.06], [1.705, 0.911, 17.041], [2.073, 3.054, 17.539], [3.653, 15.42, 17.562], [0.538, 6.139, 17.518], [6.743, 9.235, 17.518], [5.182, 12.304, 17.569], [4.418, 6.143, 17.763], [5.961, 3.061, 17.786], [2.871, 9.223, 17.772], [1.321, 12.325, 17.785], [7.521, 15.426, 17.786], [4.008, 4.012, 18.275], [5.574, 0.914, 18.286], [2.464, 7.094, 18.272], [0.921, 10.189, 18.28], [7.114, 13.287, 18.288], [6.433, 5.228, 18.973], [0.238, 2.122, 18.988], [4.895, 8.308, 18.971], [3.333, 11.389, 18.994], [1.794, 14.495, 18.992], [1.592, 4.744, 19.287], [3.148, 1.647, 19.299], [0.052, 7.83, 19.281], [6.259, 10.909, 19.299], [4.71, 14.014, 19.311], [4.026, 5.952, 19.981], [5.566, 2.854, 19.991], [2.486, 9.035, 19.986], [0.941, 12.127, 19.998], [7.125, 15.227, 19.996], [3.617, 3.82, 20.489], [5.176, 0.716, 20.498], [2.075, 6.907, 20.489], [0.541, 9.995, 20.496], [6.732, 13.086, 20.502], [5.945, 6.914, 20.736], [7.486, 3.817, 20.734], [4.408, 9.992, 20.742], [2.861, 13.088, 20.749], [1.306, 0.714, 20.741], [1.698, 2.854, 21.239], [3.256, 15.226, 21.244], [0.152, 5.949, 21.234], [6.356, 9.041, 21.246], [4.81, 12.124, 21.25], [5.463, 4.749, 21.933], [7.022, 1.641, 21.94], [3.92, 7.831, 21.941], [2.389, 10.91, 21.949], [0.838, 14.012, 21.947], [2.567, 5.223, 22.25], [4.097, 2.124, 22.244], [1.022, 8.314, 22.253], [7.228, 11.399, 22.264], [5.662, 14.488, 22.25], [6.338, 7.106, 22.952], [0.136, 4.008, 22.944], [4.79, 10.184, 22.963], [3.26, 13.281, 22.959], [1.691, 0.907, 22.95], [2.082, 3.052, 23.453], [3.649, 15.422, 23.453], [0.548, 6.141, 23.442], [6.738, 9.238, 23.468], [5.208, 12.314, 23.462], [4.414, 6.159, 23.696], [5.945, 3.057, 23.68], [2.868, 9.218, 23.717], [1.344, 12.327, 23.705], [7.5, 15.411, 23.688], [4.0, 4.022, 24.188], [5.558, 0.915, 24.186], [2.462, 7.099, 24.223], [0.929, 10.194, 24.2], [7.12, 13.27, 24.229], [6.428, 5.241, 24.885], [0.219, 2.117, 24.87], [4.894, 8.332, 24.94], [3.379, 11.352, 24.91], [1.797, 14.515, 24.875], [1.59, 4.758, 25.217], [3.145, 1.641, 25.201], [0.079, 7.827, 25.195], [6.224, 10.906, 25.26], [4.742, 14.005, 25.207]]}, "structure_relaxed_in_r2scan": {"lattice_angstrom": [[7.738, 0.0, 0.0], [0.0, 15.477, 0.0], [1.177, -0.157, 39.852]], "species": ["Co", "Co", "Co", "Co", "Co", "Si", "Si", "Si", "Si", "Si", "Si", "Si", "Si", "Si", "Si", "Co", "Co", "Co", "Co", "Co", "V", "V", "V", "V", "V", "V", "V", "V", "V", "V", "Co", "Co", "Co", "Co", "Co", "P", "P", "P", "P", "P", "P", "P", "P", "P", "Co", "Al", "Al", "Al", "Al", "Al", "Al", "Al", "Al", "P", "P", "P", "P", "P", "P", "P", "P", "Al", "Al", "Al", "Al", "Al", "Al", "Al", "Al", "P", "P", "P", "P", "P", "P", "P", "P", "Al", "Al", "Al", "Al", "Al", "Al", "Al", "Al", "P", "P", "P", "P", "P", "P", "P", "P", "Al", "Al", "Al", "Al", "Al", "Al", "Al", "Al", "P", "P", "P", "P", "P", "P", "P", "P", "Al", "Al", "Al", "Al", "Al", "Al", "Al", "Al", "P", "P", "P", "P", "P", "P", "P", "P", "Al", "Al", "Al", "Al", "Al", "Al", "Al", "Al", "P", "P", "P", "P", "P", "P", "P", "P", "Al", "Al", "Al", "Al", "Al", "Al", "Al", "Al", "P", "P", "P", "P", "P", "P", "P", "P", "Al", "Al", "Al", "Al", "Al", "Al", "Al", "Al", "Co", "P", "P", "P", "P", "P", "P", "P", "P", "P", "Co", "Co", "Co", "Co", "V", "V", "V", "V", "V", "V", "V", "V", "V", "V", "Co", "Co", "Co", "Co", "Co", "Si", "Si", "Si", "Si", "Si", "Si", "Si", "Si", "Si", "Si", "Co", "Co", "Co", "Co", "Co", "V", "V", "V", "V", "V", "V", "V", "V", "V", "V", "Co", "Co", "Co", "Co", "Co", "Si", "Si", "Si", "Si", "Si", "Si", "Si", "Si", "Si", "Si", "Co", "Co", "Co", "Co", "Co", "V", "V", "V", "V", "V", "V", "V", "V", "V", "V", "Co", "Co", "Co", "Co", "Co", "Si", "Si", "Si", "Si", "Si", "Si", "Si", "Si", "Si", "Si", "Co", "Co", "Co", "Co", "Co", "V", "V", "V", "V", "V", "V", "V", "V", "V", "V", "Co", "Co", "Co", "Co", "Co", "Si", "Si", "Si", "Si", "Si", "Si", "Si", "Si", "Si", "Si", "Co", "Co", "Co", "Co", "Co", "V", "V", "V", "V", "V", "V", "V", "V", "V", "V"], "cartesian_positions_angstrom": [[5.941, 15.374, -13.948], [4.356, 3.005, -13.958], [2.849, 6.113, -13.925], [7.524, 12.302, -13.921], [1.303, 9.204, -13.907], [7.119, 10.189, -13.449], [2.43, 3.987, -13.425], [0.927, 7.087, -13.404], [3.994, 0.867, -13.451], [5.582, 13.216, -13.344], [6.284, 3.972, -13.277], [1.742, 13.181, -13.24], [0.118, 0.94, -13.233], [4.788, 7.084, -13.2], [3.219, 10.137, -13.129], [2.033, 15.357, -12.755], [0.479, 3.05, -12.7], [6.691, 6.081, -12.678], [5.224, 9.204, -12.626], [3.681, 12.251, -12.593], [7.493, 14.228, -12.134], [4.313, 4.862, -12.0], [5.769, 1.843, -12.015], [2.859, 8.018, -11.949], [1.195, 11.018, -11.857], [7.34, 8.415, -11.793], [2.862, 2.224, -11.71], [1.356, 5.44, -11.653], [4.39, 14.648, -11.704], [6.174, 11.416, -11.541], [2.149, 13.478, -11.002], [6.627, 4.216, -11.044], [5.137, 7.33, -10.968], [3.844, 10.233, -10.885], [0.393, 1.188, -10.873], [2.354, 0.11, -10.635], [0.8, 3.307, -10.596], [6.271, 15.46, -10.606], [7.198, 6.347, -10.481], [3.965, 12.36, -10.431], [3.3, 6.256, -10.367], [4.647, 3.151, -10.358], [0.111, 12.767, -10.349], [7.72, 9.904, -10.101], [2.699, 4.058, -9.802], [2.218, 9.807, -9.149], [5.46, 9.713, -9.162], [6.391, 1.975, -9.052], [5.851, 13.42, -9.006], [5.486, 5.769, -8.93], [1.848, 1.83, -8.894], [1.442, 5.945, -8.842], [1.898, 13.453, -8.698], [5.841, 15.472, -7.603], [5.662, 7.778, -7.619], [1.833, 7.884, -7.603], [2.015, 3.895, -7.56], [5.891, 3.853, -7.538], [5.764, 11.545, -7.532], [1.962, 15.451, -7.422], [1.95, 11.516, -7.444], [3.89, 11.609, -6.127], [3.953, -0.002, -6.14], [3.942, 3.86, -6.152], [3.784, 7.746, -6.192], [-0.042, 11.584, -6.164], [-0.032, -0.011, -6.131], [0.055, 3.887, -6.161], [-0.103, 7.779, -6.213], [3.869, 13.542, -4.788], [3.869, 1.935, -4.788], [3.869, 5.804, -4.788], [3.869, 9.673, -4.788], [0.0, 13.542, -4.788], [0.0, 1.935, -4.788], [0.0, 5.804, -4.788], [0.0, 9.673, -4.788], [5.804, 9.673, -3.42], [5.804, 13.542, -3.42], [5.804, 1.935, -3.42], [5.804, 5.804, -3.42], [1.935, 9.673, -3.42], [1.935, 13.542, -3.42], [1.935, 1.935, -3.42], [1.935, 5.804, -3.42], [5.804, 11.608, -2.052], [5.804, 0.0, -2.052], [5.804, 3.869, -2.052], [5.804, 7.738, -2.052], [1.935, 11.608, -2.052], [1.935, 0.0, -2.052], [1.935, 3.869, -2.052], [1.935, 7.738, -2.052], [0.0, 7.738, -0.684], [0.0, 11.608, -0.684], [0.0, 0.0, -0.684], [0.0, 3.869, -0.684], [3.869, 7.738, -0.684], [3.869, 11.608, -0.684], [3.869, 0.0, -0.684], [3.869, 3.869, -0.684], [0.0, 9.673, 0.684], [0.0, 13.542, 0.684], [0.0, 1.935, 0.684], [0.0, 5.804, 0.684], [3.869, 9.673, 0.684], [3.869, 13.542, 0.684], [3.869, 1.935, 0.684], [3.869, 5.804, 0.684], [1.935, 5.804, 2.052], [1.935, 9.673, 2.052], [1.935, 13.542, 2.052], [1.935, 1.935, 2.052], [5.804, 5.804, 2.052], [5.804, 9.673, 2.052], [5.804, 13.542, 2.052], [5.804, 1.935, 2.052], [1.935, 7.738, 3.42], [1.935, 11.608, 3.42], [1.935, 0.0, 3.42], [1.935, 3.869, 3.42], [5.804, 7.738, 3.42], [5.804, 11.608, 3.42], [5.804, 0.0, 3.42], [5.804, 3.869, 3.42], [3.869, 3.869, 4.788], [3.869, 7.738, 4.788], [3.869, 11.608, 4.788], [3.869, 0.0, 4.788], [7.738, 3.869, 4.788], [7.738, 7.738, 4.788], [7.738, 11.608, 4.788], [7.738, 0.0, 4.788], [3.875, 5.794, 6.14], [3.913, 9.673, 6.132], [3.859, 13.544, 6.214], [3.885, 1.944, 6.151], [7.768, 5.806, 6.113], [7.732, 9.672, 6.118], [7.668, 13.555, 6.222], [7.779, 1.918, 6.211], [1.952, 9.674, 7.412], [5.841, 5.709, 7.445], [1.938, 5.85, 7.491], [5.834, 9.635, 7.522], [1.896, 13.694, 7.56], [5.795, 1.888, 7.545], [2.016, 1.951, 7.598], [5.746, 13.507, 7.699], [1.699, 11.63, 8.696], [5.859, 7.628, 8.765], [2.011, 7.81, 8.835], [1.928, 3.965, 8.902], [5.927, 3.849, 8.893], [5.736, 15.505, 9.021], [5.643, 11.405, 9.094], [2.132, 0.066, 9.104], [7.792, 0.65, 10.066], [3.942, 4.175, 10.116], [0.04, 7.709, 10.127], [3.999, 7.916, 10.201], [7.689, 11.35, 10.3], [3.184, 11.565, 10.413], [0.091, 3.695, 10.498], [4.016, 0.066, 10.859], [4.784, 10.158, 11.211], [6.765, 9.255, 11.676], [0.494, 6.0, 11.686], [4.33, 6.083, 11.792], [2.231, 2.899, 11.88], [2.806, 9.311, 11.887], [5.02, 12.363, 11.902], [5.821, 2.894, 11.982], [1.304, 12.459, 11.981], [7.483, 15.242, 12.137], [2.475, 7.16, 12.387], [0.883, 10.296, 12.374], [4.065, 4.012, 12.443], [5.587, 0.829, 12.528], [0.221, 2.033, 12.872], [6.359, 5.154, 13.011], [4.832, 8.278, 13.02], [1.79, 14.506, 13.135], [3.212, 11.431, 13.103], [0.08, 7.824, 13.303], [3.274, 1.467, 13.348], [4.642, 14.152, 13.352], [1.685, 4.764, 13.355], [6.226, 10.977, 13.399], [3.995, 5.928, 14.034], [2.455, 9.064, 14.034], [0.896, 12.132, 14.116], [5.6, 2.833, 14.125], [7.122, 15.255, 14.217], [6.7, 13.126, 14.529], [2.082, 6.926, 14.598], [0.514, 10.0, 14.615], [3.636, 3.77, 14.633], [5.19, 0.716, 14.732], [7.541, 3.812, 14.731], [5.954, 6.892, 14.745], [1.333, 0.751, 14.814], [4.395, 10.0, 14.796], [2.864, 13.108, 14.849], [0.153, 5.949, 15.285], [6.333, 9.024, 15.281], [1.702, 2.859, 15.314], [3.248, 15.227, 15.353], [4.797, 12.126, 15.34], [5.504, 4.737, 15.997], [7.073, 1.687, 16.058], [3.944, 7.822, 15.998], [2.391, 10.927, 16.021], [0.816, 14.018, 16.02], [2.553, 5.215, 16.326], [4.09, 2.121, 16.388], [1.008, 8.307, 16.334], [7.183, 11.442, 16.327], [5.672, 14.445, 16.377], [6.329, 7.104, 16.98], [0.135, 4.023, 16.987], [4.787, 10.187, 17.008], [3.242, 13.285, 17.052], [1.701, 0.912, 17.038], [2.065, 3.047, 17.545], [3.644, 15.416, 17.569], [0.533, 6.144, 17.525], [6.731, 9.236, 17.517], [5.173, 12.307, 17.57], [4.411, 6.138, 17.757], [5.958, 3.057, 17.783], [2.865, 9.228, 17.764], [1.31, 12.324, 17.777], [7.513, 15.423, 17.788], [4.006, 4.011, 18.282], [5.571, 0.916, 18.3], [2.464, 7.1, 18.273], [0.917, 10.191, 18.281], [7.107, 13.285, 18.299], [6.425, 5.226, 18.967], [0.229, 2.119, 18.989], [4.885, 8.308, 18.962], [3.322, 11.39, 18.986], [1.784, 14.489, 18.991], [1.602, 4.745, 19.289], [3.161, 1.646, 19.306], [0.058, 7.834, 19.283], [6.265, 10.914, 19.299], [4.719, 14.018, 19.315], [4.021, 5.949, 19.978], [5.563, 2.853, 19.994], [2.48, 9.035, 19.981], [0.938, 12.125, 19.994], [7.122, 15.224, 20.001], [3.618, 3.82, 20.502], [5.178, 0.717, 20.513], [2.076, 6.91, 20.495], [0.54, 9.997, 20.502], [6.734, 13.087, 20.515], [5.946, 6.914, 20.726], [7.489, 3.82, 20.731], [4.408, 9.994, 20.733], [2.866, 13.089, 20.743], [1.311, 0.714, 20.739], [1.694, 2.852, 21.25], [3.253, 15.222, 21.26], [0.149, 5.95, 21.242], [6.351, 9.039, 21.25], [4.809, 12.122, 21.259], [5.47, 4.751, 21.934], [7.032, 1.645, 21.94], [3.929, 7.832, 21.934], [2.394, 10.918, 21.942], [0.851, 14.012, 21.95], [2.549, 5.222, 22.257], [4.082, 2.117, 22.257], [1.01, 8.311, 22.259], [7.223, 11.395, 22.272], [5.652, 14.487, 22.262], [6.326, 7.11, 22.947], [0.131, 4.016, 22.947], [4.792, 10.19, 22.961], [3.262, 13.281, 22.963], [1.691, 0.91, 22.952], [2.072, 3.054, 23.465], [3.638, 15.415, 23.474], [0.533, 6.146, 23.454], [6.734, 9.235, 23.474], [5.207, 12.315, 23.471], [4.398, 6.151, 23.694], [5.934, 3.053, 23.679], [2.864, 9.219, 23.702], [1.342, 12.322, 23.708], [7.497, 15.406, 23.686], [3.993, 4.021, 24.215], [5.558, 0.914, 24.201], [2.458, 7.105, 24.23], [0.929, 10.194, 24.214], [7.123, 13.272, 24.252], [6.407, 5.238, 24.887], [0.208, 2.106, 24.868], [4.883, 8.317, 24.925], [3.377, 11.35, 24.909], [1.774, 14.506, 24.898], [1.597, 4.775, 25.227], [3.16, 1.654, 25.204], [0.074, 7.83, 25.212], [6.238, 10.914, 25.258], [4.762, 13.999, 25.225]]}}, {"contact_face": "(011)", "contact_strains_percent": [1.5, -2.1], "area_angstrom2": 89.8, "formula": "Al55Co36P61Si33V40", "electron_barrier_eV": 0.9, "hole_barrier_eV": 1.36, "interface_energy_J_per_m2": 1.64, "rough_electron_barriers_at_the_semiconductors_upper_and_lower_faces_from_the_field_in_its_middle_eV": [0.84, 0.95], "k_mesh": [4, 2, 1], "largest_force_eV_per_angstrom": 0.068, "relaxation_settled": true, "thickest_mixed_layer_angstrom": 0.2, "contact_atoms": 109, "contact_atoms_over_3.6_angstrom_from_the_semiconductors": 68, "structure_from_the_learned_potential": {"lattice_angstrom": [[7.738, 0.0, 0.0], [0.0, 11.608, 0.0], [3.266, 2.33, 40.334]], "species": ["Si", "Si", "Si", "Si", "Si", "Si", "Si", "Si", "Co", "Co", "Co", "Co", "V", "V", "V", "V", "V", "V", "V", "V", "Co", "Co", "P", "Co", "Co", "P", "P", "Si", "P", "P", "P", "Al", "Al", "Al", "Al", "Al", "Al", "Al", "P", "P", "P", "P", "P", "P", "Al", "Al", "Al", "Al", "Al", "Al", "P", "P", "P", "P", "P", "P", "Al", "Al", "Al", "Al", "Al", "Al", "P", "P", "P", "P", "P", "P", "Al", "Al", "Al", "Al", "Al", "Al", "P", "P", "P", "P", "P", "P", "Al", "Al", "Al", "Al", "Al", "Al", "P", "P", "P", "P", "P", "P", "Al", "Al", "Al", "Al", "Al", "Al", "P", "P", "P", "P", "P", "P", "Al", "Al", "Al", "Al", "Al", "Al", "P", "P", "P", "P", "P", "P", "Al", "Al", "Al", "Al", "Al", "Al", "P", "P", "P", "P", "P", "P", "Al", "Al", "Al", "Al", "Al", "P", "Al", "P", "P", "P", "P", "P", "P", "V", "V", "V", "V", "V", "V", "V", "V", "Co", "Si", "Si", "Co", "Co", "Co", "Si", "Si", "Si", "Si", "Si", "Si", "Co", "Co", "Co", "Co", "V", "V", "V", "V", "V", "V", "V", "V", "Co", "Co", "Co", "Co", "Si", "Si", "Si", "Si", "Si", "Si", "Si", "Si", "Co", "Co", "Co", "Co", "V", "V", "V", "V", "V", "V", "V", "V", "Co", "Co", "Co", "Co", "Si", "Si", "Si", "Si", "Si", "Si", "Si", "Si", "Co", "Co", "Co", "Co", "V", "V", "V", "V", "V", "V", "V", "V", "Co", "Co", "Co", "Co"], "cartesian_positions_angstrom": [[1.901, 1.617, -16.83], [5.792, 7.197, -16.796], [5.721, 1.351, -16.776], [1.898, 7.416, -16.777], [4.196, 4.34, -16.015], [0.368, 10.259, -16.021], [0.342, 4.478, -15.984], [4.259, 10.118, -15.955], [-0.01, 0.87, -15.897], [3.879, 7.935, -15.827], [3.834, 2.125, -15.806], [0.013, 6.683, -15.775], [2.416, 11.506, -15.143], [6.199, 3.082, -15.075], [6.27, 8.892, -15.052], [2.374, 5.738, -15.008], [1.481, 2.746, -14.629], [5.445, 5.994, -14.625], [1.575, 8.585, -14.562], [5.389, 0.143, -14.485], [0.149, 10.936, -13.943], [3.883, 3.81, -13.872], [7.306, 1.43, -13.858], [0.008, 5.049, -13.853], [3.952, 9.582, -13.763], [3.705, 7.363, -13.749], [7.401, 7.299, -13.653], [3.602, 1.65, -13.641], [2.0, 10.356, -12.998], [5.836, 4.295, -12.987], [1.969, 4.432, -12.978], [6.28, 9.973, -12.569], [1.33, 0.972, -12.383], [3.98, 11.414, -11.905], [0.053, 4.055, -11.539], [3.912, 3.934, -11.488], [3.174, 7.816, -11.446], [0.558, 7.678, -11.433], [0.22, 1.948, -10.45], [7.472, 9.674, -10.415], [3.965, 1.854, -10.351], [3.811, 9.727, -10.193], [3.894, 5.88, -10.198], [0.012, 5.833, -10.081], [5.927, 1.858, -9.02], [1.773, 9.757, -9.011], [2.049, 1.976, -8.922], [5.734, 9.584, -8.849], [5.792, 5.819, -8.812], [1.975, 5.816, -8.806], [5.859, 3.792, -7.58], [1.894, 0.036, -7.564], [1.882, 7.825, -7.561], [5.817, 11.59, -7.563], [1.996, 3.862, -7.491], [5.763, 7.714, -7.437], [3.859, 0.0, -6.189], [3.932, 3.852, -6.154], [3.805, 7.754, -6.144], [-0.011, 0.007, -6.158], [0.03, 3.86, -6.161], [-0.009, 7.743, -6.139], [3.869, 1.935, -4.788], [3.869, 5.804, -4.788], [3.869, 9.673, -4.788], [0.0, 1.935, -4.788], [0.0, 5.804, -4.788], [0.0, 9.673, -4.788], [5.804, 9.673, -3.42], [5.804, 1.935, -3.42], [5.804, 5.804, -3.42], [1.935, 9.673, -3.42], [1.935, 1.935, -3.42], [1.935, 5.804, -3.42], [5.804, 11.608, -2.052], [5.804, 3.869, -2.052], [5.804, 7.738, -2.052], [1.935, 11.608, -2.052], [1.935, 3.869, -2.052], [1.935, 7.738, -2.052], [0.0, 7.738, -0.684], [0.0, 0.0, -0.684], [0.0, 3.869, -0.684], [3.869, 7.738, -0.684], [3.869, 0.0, -0.684], [3.869, 3.869, -0.684], [0.0, 9.673, 0.684], [0.0, 1.935, 0.684], [0.0, 5.804, 0.684], [3.869, 9.673, 0.684], [3.869, 1.935, 0.684], [3.869, 5.804, 0.684], [1.935, 5.804, 2.052], [1.935, 9.673, 2.052], [1.935, 1.935, 2.052], [5.804, 5.804, 2.052], [5.804, 9.673, 2.052], [5.804, 1.935, 2.052], [1.935, 7.738, 3.42], [1.935, 11.608, 3.42], [1.935, 3.869, 3.42], [5.804, 7.738, 3.42], [5.804, 11.608, 3.42], [5.804, 3.869, 3.42], [3.869, 3.869, 4.788], [3.869, 7.738, 4.788], [3.869, 0.0, 4.788], [7.738, 3.869, 4.788], [7.738, 7.738, 4.788], [7.738, 0.0, 4.788], [3.83, 5.786, 6.19], [3.928, 9.668, 6.108], [3.818, 1.966, 6.202], [7.736, 5.773, 6.191], [7.794, 9.675, 6.102], [7.698, 1.953, 6.189], [1.999, 9.623, 7.435], [5.874, 9.701, 7.443], [5.775, 5.805, 7.544], [5.757, 2.026, 7.581], [1.872, 1.945, 7.595], [1.912, 5.745, 7.618], [1.976, 11.545, 8.787], [5.98, 7.783, 8.791], [5.814, 0.027, 8.823], [2.043, 7.719, 8.853], [5.701, 3.94, 9.001], [1.631, 3.83, 9.166], [0.034, 11.221, 10.136], [4.062, 8.115, 10.141], [3.889, 11.205, 10.199], [0.168, 8.13, 10.296], [7.466, 4.068, 10.676], [2.564, 3.717, 11.163], [4.87, 3.62, 11.211], [6.256, 9.662, 11.318], [2.426, 9.592, 11.336], [0.454, 6.251, 11.871], [4.584, 6.707, 11.941], [4.702, 1.084, 11.95], [0.692, 0.911, 11.968], [2.754, 5.425, 12.793], [6.647, 2.267, 12.823], [6.664, 7.965, 12.9], [2.805, 11.327, 12.905], [1.994, 2.482, 13.137], [5.965, 5.177, 13.125], [1.991, 8.223, 13.215], [5.915, 11.015, 13.248], [4.374, 7.303, 14.009], [4.064, 9.501, 13.996], [4.073, 3.73, 14.008], [4.338, 1.523, 14.028], [0.486, 0.334, 14.037], [0.512, 6.145, 14.033], [0.212, 9.737, 14.018], [0.206, 3.937, 14.034], [2.472, 6.618, 14.993], [6.314, 1.065, 14.998], [6.308, 6.776, 15.016], [2.424, 0.872, 15.029], [5.977, 3.26, 15.109], [2.121, 10.242, 15.103], [2.118, 4.423, 15.107], [5.98, 9.008, 15.106], [4.49, 11.198, 15.856], [0.625, 8.053, 15.864], [4.488, 5.38, 15.897], [0.612, 2.277, 15.903], [7.517, 10.925, 16.304], [7.552, 5.116, 16.331], [3.656, 8.343, 16.311], [3.678, 2.542, 16.33], [6.077, 1.54, 17.126], [6.078, 7.34, 17.124], [2.208, 0.31, 17.132], [2.209, 6.118, 17.12], [5.687, 9.531, 17.271], [5.706, 3.729, 17.288], [1.817, 9.73, 17.273], [1.838, 3.929, 17.284], [4.17, 0.819, 18.069], [4.167, 6.635, 18.073], [0.295, 1.014, 18.074], [0.299, 6.834, 18.072], [7.643, 9.026, 18.256], [7.657, 3.213, 18.261], [3.773, 10.235, 18.255], [3.784, 4.44, 18.264], [6.195, 11.225, 19.013], [6.204, 5.43, 19.016], [2.334, 2.225, 19.016], [2.327, 8.033, 19.013], [1.46, 10.928, 19.482], [1.452, 5.131, 19.48], [5.325, 8.331, 19.475], [5.32, 2.524, 19.483], [7.747, 1.525, 20.223], [7.75, 7.336, 20.226], [3.879, 0.315, 20.224], [3.876, 6.13, 20.228], [7.357, 9.531, 20.411], [7.359, 3.721, 20.411], [3.493, 9.728, 20.41], [3.481, 3.934, 20.415], [5.838, 0.809, 21.2], [5.835, 6.633, 21.2], [1.964, 1.029, 21.198], [1.965, 6.834, 21.204], [1.575, 9.023, 21.388], [1.568, 3.219, 21.394], [5.441, 10.234, 21.397], [5.442, 4.442, 21.37], [0.135, 11.231, 22.155], [0.13, 5.424, 22.152], [4.004, 2.22, 22.133], [3.995, 8.034, 22.162], [3.127, 10.927, 22.585], [3.093, 5.117, 22.602], [6.986, 8.347, 22.595], [6.982, 2.509, 22.59], [1.673, 1.51, 23.351], [1.67, 7.333, 23.36], [5.57, 0.319, 23.37], [5.52, 6.137, 23.349]]}, "structure_relaxed_in_r2scan": {"lattice_angstrom": [[7.738, 0.0, 0.0], [0.0, 11.608, 0.0], [3.284, 2.308, 40.365]], "species": ["Si", "Si", "Si", "Si", "Si", "Si", "Si", "Si", "Co", "Co", "Co", "Co", "V", "V", "V", "V", "V", "V", "V", "V", "Co", "Co", "P", "Co", "Co", "P", "P", "Si", "P", "P", "P", "Al", "Al", "Al", "Al", "Al", "Al", "Al", "P", "P", "P", "P", "P", "P", "Al", "Al", "Al", "Al", "Al", "Al", "P", "P", "P", "P", "P", "P", "Al", "Al", "Al", "Al", "Al", "Al", "P", "P", "P", "P", "P", "P", "Al", "Al", "Al", "Al", "Al", "Al", "P", "P", "P", "P", "P", "P", "Al", "Al", "Al", "Al", "Al", "Al", "P", "P", "P", "P", "P", "P", "Al", "Al", "Al", "Al", "Al", "Al", "P", "P", "P", "P", "P", "P", "Al", "Al", "Al", "Al", "Al", "Al", "P", "P", "P", "P", "P", "P", "Al", "Al", "Al", "Al", "Al", "Al", "P", "P", "P", "P", "P", "P", "Al", "Al", "Al", "Al", "Al", "P", "Al", "P", "P", "P", "P", "P", "P", "V", "V", "V", "V", "V", "V", "V", "V", "Co", "Si", "Si", "Co", "Co", "Co", "Si", "Si", "Si", "Si", "Si", "Si", "Co", "Co", "Co", "Co", "V", "V", "V", "V", "V", "V", "V", "V", "Co", "Co", "Co", "Co", "Si", "Si", "Si", "Si", "Si", "Si", "Si", "Si", "Co", "Co", "Co", "Co", "V", "V", "V", "V", "V", "V", "V", "V", "Co", "Co", "Co", "Co", "Si", "Si", "Si", "Si", "Si", "Si", "Si", "Si", "Co", "Co", "Co", "Co", "V", "V", "V", "V", "V", "V", "V", "V", "Co", "Co", "Co", "Co"], "cartesian_positions_angstrom": [[1.894, 1.627, -16.839], [5.77, 7.24, -16.806], [5.716, 1.402, -16.802], [1.885, 7.419, -16.806], [4.177, 4.374, -16.021], [0.328, 10.289, -16.033], [0.313, 4.499, -15.989], [4.23, 10.131, -15.976], [-0.034, 0.909, -15.896], [3.843, 7.94, -15.818], [3.828, 2.154, -15.818], [-0.007, 6.713, -15.769], [2.373, 11.522, -15.144], [6.187, 3.096, -15.058], [6.252, 8.901, -15.021], [2.333, 5.764, -14.982], [1.49, 2.776, -14.646], [5.47, 6.004, -14.627], [1.584, 8.628, -14.606], [5.408, 0.171, -14.509], [0.147, 10.961, -13.944], [3.875, 3.817, -13.882], [7.308, 1.453, -13.849], [0.017, 5.094, -13.848], [3.962, 9.59, -13.809], [3.711, 7.357, -13.735], [7.396, 7.332, -13.661], [3.584, 1.648, -13.667], [2.014, 10.35, -13.007], [5.841, 4.291, -12.994], [1.957, 4.421, -12.972], [6.272, 9.957, -12.597], [1.327, 0.975, -12.377], [3.974, 11.421, -11.911], [0.056, 4.039, -11.533], [3.916, 3.902, -11.496], [3.216, 7.775, -11.424], [0.598, 7.678, -11.444], [0.211, 1.943, -10.44], [7.484, 9.667, -10.434], [3.957, 1.829, -10.347], [3.814, 9.723, -10.204], [3.896, 5.839, -10.185], [0.01, 5.842, -10.096], [5.929, 1.841, -9.019], [1.773, 9.768, -9.015], [2.038, 1.97, -8.918], [5.742, 9.575, -8.866], [5.798, 5.81, -8.81], [1.969, 5.804, -8.808], [5.858, 3.783, -7.582], [1.9, 0.03, -7.557], [1.889, 7.823, -7.569], [5.823, 11.574, -7.566], [1.991, 3.857, -7.489], [5.767, 7.713, -7.441], [3.866, -0.001, -6.191], [3.933, 3.852, -6.159], [3.807, 7.754, -6.151], [-0.009, 0.005, -6.16], [0.024, 3.858, -6.162], [-0.003, 7.743, -6.147], [3.869, 1.935, -4.788], [3.869, 5.804, -4.788], [3.869, 9.673, -4.788], [0.0, 1.935, -4.788], [0.0, 5.804, -4.788], [0.0, 9.673, -4.788], [5.804, 9.673, -3.42], [5.804, 1.935, -3.42], [5.804, 5.804, -3.42], [1.935, 9.673, -3.42], [1.935, 1.935, -3.42], [1.935, 5.804, -3.42], [5.804, 11.608, -2.052], [5.804, 3.869, -2.052], [5.804, 7.738, -2.052], [1.935, 11.608, -2.052], [1.935, 3.869, -2.052], [1.935, 7.738, -2.052], [0.0, 7.738, -0.684], [0.0, 0.0, -0.684], [0.0, 3.869, -0.684], [3.869, 7.738, -0.684], [3.869, 0.0, -0.684], [3.869, 3.869, -0.684], [0.0, 9.673, 0.684], [0.0, 1.935, 0.684], [0.0, 5.804, 0.684], [3.869, 9.673, 0.684], [3.869, 1.935, 0.684], [3.869, 5.804, 0.684], [1.935, 5.804, 2.052], [1.935, 9.673, 2.052], [1.935, 1.935, 2.052], [5.804, 5.804, 2.052], [5.804, 9.673, 2.052], [5.804, 1.935, 2.052], [1.935, 7.738, 3.42], [1.935, 11.608, 3.42], [1.935, 3.869, 3.42], [5.804, 7.738, 3.42], [5.804, 11.608, 3.42], [5.804, 3.869, 3.42], [3.869, 3.869, 4.788], [3.869, 7.738, 4.788], [3.869, 0.0, 4.788], [7.738, 3.869, 4.788], [7.738, 7.738, 4.788], [7.738, 0.0, 4.788], [3.818, 5.785, 6.183], [3.902, 9.669, 6.108], [3.811, 1.966, 6.194], [7.728, 5.774, 6.184], [7.772, 9.675, 6.109], [7.678, 1.957, 6.187], [1.974, 9.622, 7.439], [5.841, 9.694, 7.439], [5.764, 5.777, 7.531], [5.736, 2.039, 7.584], [1.858, 1.957, 7.576], [1.898, 5.746, 7.612], [1.894, 11.554, 8.779], [5.902, 7.764, 8.77], [5.737, 0.019, 8.816], [1.994, 7.724, 8.865], [5.703, 3.942, 9.021], [1.633, 3.829, 9.141], [-0.053, 11.322, 10.131], [4.009, 8.002, 10.166], [3.791, 11.354, 10.186], [0.064, 8.024, 10.25], [7.5, 4.044, 10.68], [2.581, 3.719, 11.142], [4.889, 3.67, 11.262], [6.356, 9.671, 11.303], [2.602, 9.582, 11.355], [0.507, 6.273, 11.899], [4.65, 6.578, 11.924], [4.782, 1.054, 11.954], [0.719, 0.951, 11.956], [2.747, 5.45, 12.775], [6.664, 2.305, 12.789], [6.702, 8.001, 12.896], [2.879, 11.371, 12.906], [2.038, 2.463, 13.127], [6.011, 5.142, 13.206], [1.998, 8.184, 13.189], [5.939, 11.004, 13.267], [4.438, 7.291, 13.97], [4.085, 9.496, 13.984], [4.081, 3.73, 14.027], [4.381, 1.517, 14.027], [0.546, 0.342, 14.014], [0.544, 6.132, 14.045], [0.238, 9.735, 14.052], [0.251, 3.902, 14.07], [2.522, 6.619, 14.999], [6.372, 1.082, 14.989], [6.345, 6.792, 15.036], [2.457, 0.881, 15.05], [5.988, 3.252, 15.134], [2.16, 10.258, 15.103], [2.15, 4.438, 15.13], [5.994, 9.005, 15.124], [4.534, 11.215, 15.868], [0.659, 8.04, 15.894], [4.522, 5.384, 15.932], [0.633, 2.269, 15.956], [7.527, 10.92, 16.293], [7.557, 5.11, 16.329], [3.674, 8.358, 16.297], [3.696, 2.557, 16.329], [6.094, 1.543, 17.127], [6.086, 7.351, 17.135], [2.222, 0.301, 17.138], [2.225, 6.117, 17.124], [5.703, 9.534, 17.287], [5.724, 3.726, 17.307], [1.831, 9.733, 17.276], [1.852, 3.937, 17.301], [4.176, 0.832, 18.078], [4.167, 6.656, 18.09], [0.299, 0.996, 18.094], [0.303, 6.822, 18.085], [7.66, 9.02, 18.273], [7.673, 3.207, 18.286], [3.787, 10.242, 18.269], [3.8, 4.45, 18.284], [6.185, 11.225, 19.026], [6.196, 5.433, 19.027], [2.326, 2.223, 19.023], [2.319, 8.038, 19.02], [1.486, 10.928, 19.497], [1.476, 5.132, 19.497], [5.353, 8.332, 19.494], [5.349, 2.524, 19.498], [7.752, 1.538, 20.238], [7.752, 7.35, 20.24], [3.885, 0.308, 20.234], [3.88, 6.118, 20.24], [7.375, 9.544, 20.422], [7.373, 3.737, 20.43], [3.507, 9.718, 20.419], [3.498, 3.919, 20.428], [5.838, 0.815, 21.221], [5.832, 6.634, 21.222], [1.965, 1.026, 21.223], [1.966, 6.837, 21.22], [1.586, 9.021, 21.413], [1.58, 3.211, 21.41], [5.449, 10.242, 21.409], [5.45, 4.448, 21.398], [0.125, 11.236, 22.167], [0.129, 5.436, 22.168], [4.004, 2.218, 22.156], [3.992, 8.028, 22.178], [3.139, 10.927, 22.587], [3.113, 5.12, 22.606], [7.005, 8.351, 22.596], [6.996, 2.513, 22.603], [1.663, 1.532, 23.381], [1.672, 7.354, 23.382], [5.558, 0.308, 23.386], [5.525, 6.129, 23.375]]}}], "notes_on_the_results": {"notes": ["in cells 1 and 2 the two interfaces together are rich in the semiconductor's anions, as the search could choose among a face's endings and add atoms; a real contact with fewer to draw on could have another barrier", "the search could add or remove atoms at the chemical potentials given, as if from a reservoir, and the interface energy includes what that gained; had the two crystals been their only source, with pure elements left over, the same cells would give 2.57 J/m², or less if those elements reacted in turn"]}, "run_times": ["structure search with the learned potential PET-MAD, 3 runs (225 to 319 atoms): 1,416 to 2,374 s each on 16 vCPUs (AMD EPYC).", "r²SCAN relaxation in our DFT code (309 atoms): 995 s on 60 vCPUs (AMD EPYC).", "r²SCAN single point in our DFT code (309 atoms): 794 s on 60 vCPUs (AMD EPYC).", "r²SCAN relaxation in our DFT code (225 atoms): 343 s on 16 vCPUs (AMD EPYC).", "r²SCAN single point in our DFT code (225 atoms): 338 s on 16 vCPUs (AMD EPYC)."]}